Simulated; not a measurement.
{"formula": "Ta5MnRu6", "space_group": "Immm", "property": "plasma frequency and Fermi velocity", "method": {"name": "r²SCAN", "program": "The DFT code and BoltzTraP2 26.3.1", "known_error": "In our tests on 28 metals, its plasma frequencies missed the measured ones by 13% in the median and were mostly too high, most of all in the magnets Fe and FeSn, at 1.7 and 2.6 times the measured."}, "notes": ["BoltzTraP2 interpolated the bands from 1268 irreducible k-points. The sums over the Fermi surface are at 300 K, without spin–orbit coupling. The plasma frequency is Drude's, unscreened. All electrons are taken to have one mean free path λ, which isn't calculated. Correlations that make electrons heavier are left out.", "These are the figures of the magnetic order that is given, and can change much with that order.", "The remaining notes are on the crystal's structure and ground state.", "r²SCAN can give a metal moments that are too large, or that the real one lacks, and can choose the wrong order."], "values": {"plasma_frequency_eV": 3.75, "rms_fermi_velocity_1e5_m_per_s": 3.36, "resistivity_times_mean_free_path_1e-16_ohm_m2": 13.9, "lowest_plasma_frequency_eV": 3.56, "highest_plasma_frequency_eV": 4.1, "resistivity_times_mean_free_path_along_best_axis_1e-16_ohm_m2": 11.5, "resistivity_times_mean_free_path_along_worst_axis_1e-16_ohm_m2": 15.7, "spin_polarisation_of_current_percent": -18}, "structure": {"cell": {"a": 4.448, "b": 6.255, "c": 13.325}, "sites": [["Ta", "2a", 0, 0, 0], ["Ta", "4i", 0, 0, 0.337], ["Ta", "4j", 0.5, 0, 0.1652], ["Mn", "2d", 0.5, 0, 0.5], ["Ru", "4h", 0, 0.2514, 0.5], ["Ru", "8l", 0, 0.2492, 0.1686]], "relaxed_in": "r²SCAN", "starting_structure": "a calculated one from the Alexandria database"}, "ground_state": {"method": "r²SCAN", "program": "dft", "energy_above_hull_meV_per_atom": 20, "magnetic_order": "ferromagnetic"}, "notes_on_the_results": {"notes": ["The plasma frequency is 4.10 eV along b, 3.57 along a and 3.56 along c, with a root mean square of 3.75.", "The resistivity times λ is 11.5 × 10⁻¹⁶ Ω m² along b, 15.3 along a and 15.7 along c, with a harmonic mean of 13.9.", "The mean plasma frequency is 2.41 eV for the majority spin and 2.88 eV for the minority spin, which add in squares. In these sums the two spins have 0.59 and 0.14 states per eV and atom, with root-mean-square velocities of 2.41 and 5.83 × 10⁵ m/s. With one relaxation time, the current's spin polarisation is 18%, in favour of the minority spin."]}, "run_times": {"this_property": ["r²SCAN single point with band energies, 10 runs (12 atoms, 480 k-points, spin-polarised): from 25 s (bands at 77 k-points) to 60 s (bands at 320 k-points) on 16 vCPUs (AMD EPYC), summing to 6.8 min.", "BoltzTraP2, band interpolation and Boltzmann transport, 4 runs (12 atoms, 17 bands): from 7 s (77 irreducible k-points) to 16 s (1,268 irreducible k-points) on 4 vCPUs (AMD EPYC), summing to 39 s.", "Together these used 1.9 vCPU-hours."]}}